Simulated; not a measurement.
{"series": "Core levels of the products of the adsorption of compounds of Mo on Si(100)-(2×1), with one OH and one H on each dimer, and every OH on the same side of the row", "what_changes": "the ligands", "about": "These values are gathered from the members' own records, and the series may have further members that aren't given here. A pair of members is compared in the methods that have both. The methods disagree on it if two put it in opposite orders, each by more than any stated margin, and it's otherwise too close to tell if one is within that margin. Signs are counted likewise. A percentage is null where the mean size is within the margin. Agreement between methods doesn't show that they're right.", "quantities": [{"quantity": "Mo 3d5/2 binding energy from the clean face's vacuum level, in eV", "methods_and_checks": ["Plane-wave PAW DFT in VASP 6.6.1, as the difference of total energies with and without a core hole, corrected on a surface for the hole's periodic images. Each functional takes the same structure, which r²SCAN+rVV10 in our DFT code relaxed, mostly from a learned potential's proposal. Each element's binding energies are tied to one measured line, so the functionals' agreement on their size shows little, and it's their changes between members that test them. The runs have a frozen core, and on our test molecules r²SCAN's 2p shifts of Al, Si, P and S were on average 6 to 7% larger than all-electron PySCF's, by up to 0.6 eV, and some metals' were off by as large a share or more. A small shift whose initial- and final-state parts nearly cancel can be off by a larger one. A member with unlike atoms of an element gives the sort that its note names. Unless the quantity names an element, that atom can be of another element from one member to the next, as the one that binds comes first. Outside metals each face has its own zero, its vacuum level, so a change of binding energy between faces includes that of their potentials, and spectra wouldn't show it as it stands. Members can differ in their site and coverage, and their own records have the known errors."], "members": [{"member": "MoO2Cl2", "note": "3d5/2 of Mo in Cl2MoO2, bonded to 2 O and 2 Cl, and to Si of the surface; its own record has a doubt; its sort is unchecked against measurements. Its energy was slow to settle, probably as electrons drifted into a level that the hole pulls down, so every functional's value may include some or all of that transfer.", "r²SCAN": 235.0, "HSE06": 235.79, "PBEsol": 234.53}, {"member": "Mo(NtBu)2(NMe2)2", "note": "3d5/2 of Mo in C12H31MoN4, bonded to 4 N, and to O of the surface; its own record has a doubt; its sort is unchecked against measurements. Its energy was slow to settle, probably as electrons drifted into a level that the hole pulls down, so every functional's value may include some or all of that transfer.", "HSE06": 235.64, "PBEsol": 234.66}]}, {"quantity": "shift of the named atom's line from the free molecule's, in eV", "methods_and_checks": ["Plane-wave PAW DFT in VASP 6.6.1, as the difference of total energies with and without a core hole, corrected on a surface for the hole's periodic images. Each functional takes the same structure, which r²SCAN+rVV10 in our DFT code relaxed, mostly from a learned potential's proposal. Each element's binding energies are tied to one measured line, so the functionals' agreement on their size shows little, and it's their changes between members that test them. The runs have a frozen core, and on our test molecules r²SCAN's 2p shifts of Al, Si, P and S were on average 6 to 7% larger than all-electron PySCF's, by up to 0.6 eV, and some metals' were off by as large a share or more. A small shift whose initial- and final-state parts nearly cancel can be off by a larger one. A member with unlike atoms of an element gives the sort that its note names. Unless the quantity names an element, that atom can be of another element from one member to the next, as the one that binds comes first. Outside metals each face has its own zero, its vacuum level, so a change of binding energy between faces includes that of their potentials, and spectra wouldn't show it as it stands. Members can differ in their site and coverage, and their own records have the known errors."], "members": [{"member": "MoO2Cl2", "note": "3d5/2 of Mo in Cl2MoO2, bonded to 2 O and 2 Cl, and to Si of the surface; counted from free MoO2Cl2's Mo bonded to 2 O and 2 Cl; its own record has a doubt; its sort is unchecked against measurements. Its energy was slow to settle, probably as electrons drifted into a level that the hole pulls down, so every functional's value may include some or all of that transfer.", "r²SCAN": -4.61, "HSE06": -4.49, "PBEsol": -4.61}, {"member": "Mo(NtBu)2(NMe2)2", "note": "3d5/2 of Mo in C12H31MoN4, bonded to 4 N, and to O of the surface; counted from free Mo(NtBu)2(NMe2)2's Mo bonded to 4 N; its own record has a doubt; its sort is unchecked against measurements. Its energy was slow to settle, probably as electrons drifted into a level that the hole pulls down, so every functional's value may include some or all of that transfer.", "HSE06": -0.11, "PBEsol": -0.17}]}]}